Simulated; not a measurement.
{"formula": "SnGe3Cl8", "space_group": "P1", "property": "relaxed structure and formation energy", "method": {"name": "r²SCAN+rVV10", "program": "dft", "known_error": "On crystals of molecules or chains in our tests, it missed measured formation enthalpies by 0.07 eV per atom and volumes by 3% on average. Its competing phases and elements may have used any of our builds. Put on one zero, their energies agreed within 0.13 meV per atom in nine of ten, but about one magnetic run in fifty ended in another state."}, "notes": ["The values with spin–orbit coupling rest on a further run, with no atom moved. All the others leave it out.", "The hull is built from a list of measured and predicted phases of these elements, in the same method. Most of those were relaxed by a learned potential and then loosely by DFT, which in a few left the potential's cell as it was.", "A label such as Ge1 counts that element's sites, in the structure's order.", "The formation energy is relative to grey Sn, diamond Ge and Cl₂ molecules.", "Our list of phases has no other structure of this formula, so none was compared.", "The gap of a halide in r²SCAN+rVV10 is typically 25 to 35% too narrow, by our tests."], "caution": "Some of these results are doubtful; see the notes after them.", "structure": {"cell": {"a": 5.571, "b": 8.42, "c": 10.413, "alpha": 116, "beta": 109.23, "gamma": 99.52}, "sites": [["Sn", "1a", 0, 0, 0], ["Ge", "1a", 0.0113, 0.1222, 0.5486], ["Ge", "1a", 0.3403, 0.6025, 0.9671], ["Ge", "1a", 0.3751, 0.775, 0.531], ["Cl", "1a", -0.0598, 0.0802, 0.3041], ["Cl", "1a", 0.1943, 0.3067, 0.9242], ["Cl", "1a", 0.1855, 0.4614, 0.6729], ["Cl", "1a", 0.4548, 0.711, 0.3154], ["Cl", "1a", 0.4792, 0.1139, 0.6247], ["Cl", "1a", 0.5066, 0.9533, 0.9146], ["Cl", "1a", 0.8328, 0.8158, 0.6785], ["Cl", "1a", 0.9126, 0.6471, -0.0556]], "relaxed_in": "r²SCAN+rVV10", "before_relaxation": {"source": "a calculated one from the Alexandria database", "space_group": "P1", "cell": {"a": 5.71, "b": 8.913, "c": 9.75, "alpha": 114.12, "beta": 98.13, "gamma": 97.91}, "sites": [["Sn", "1a", 0, 0, 0], ["Ge", "1a", 0.1108, 0.1963, 0.5745], ["Ge", "1a", 0.3379, 0.5896, 0.9946], ["Ge", "1a", 0.452, 0.8128, 0.5851], ["Cl", "1a", 0.1101, 0.1963, 0.3345], ["Cl", "1a", 0.1381, 0.3211, 0.9458], ["Cl", "1a", 0.3056, 0.4927, 0.7015], ["Cl", "1a", 0.463, 0.6761, 0.3303], ["Cl", "1a", 0.4998, 0.1053, 0.5944], ["Cl", "1a", 0.5415, 0.9566, 0.9835], ["Cl", "1a", 0.8835, 0.8504, 0.6704], ["Cl", "1a", 0.9643, 0.6903, 0.0007]]}}, "values": {"formation_energy_eV_per_atom": -0.947, "energy_above_hull_meV_per_atom": 80, "cohesive_energy_eV_per_atom": 3.13, "band_gap_eV": 3.23, "gap_is_direct": true, "least_direct_gap_eV": 3.23, "density_g_per_cm3": 2.67, "volume_Å3_per_atom": 32.16, "magnetic_order": "none", "formation_energy_with_spin_orbit_eV_per_atom": -0.943, "band_gap_with_spin_orbit_eV": 3.16, "least_direct_gap_with_spin_orbit_eV": 3.18, "dimensions_of_bonding": 1, "is_polar": true, "nearest_neighbours_Å": {"Ge–Cl": 2.28, "Sn–Cl": 2.5}, "neighbours": {"Sn": "6 Cl (3 at 2.50 to 2.72 and 3 at 3.08 to 3.26 Å)", "Ge1 and Ge2": "3 Cl at 2.28 to 2.50 Å [GeCl₃ trigonal pyramid]", "Ge3": "3 Cl (1 at 2.28, 1 at 2.38 and 1 at 2.46 Å) [GeCl₃ trigonal pyramid]", "Cl1 and Cl2": "1 Ge at 2.28 to 2.29 Å and 1 Sn at 3.08 to 3.14 Å (Ge–Cl–Sn 157 to 163°)", "Cl3 and Cl5": "2 Ge at 2.41 to 2.50 Å (100 to 107° apart)", "Cl4": "1 Ge at 2.28 Å", "Cl6": "2 Sn at 2.50 and 3.26 Å (151° apart)", "Cl7 and Cl8": "1 Ge at 2.38 to 2.42 Å and 1 Sn at 2.69 to 2.72 Å (Ge–Cl–Sn 105 to 113°)"}, "shortest_distances_of_other_pairs_Å": {"Ge–Ge": 3.8}, "lowest_mixture_of_other_formulas": [{"formula": "GeCl4", "space_group": "P2_1/c", "share_of_atoms": 0.625, "formation_energy_eV_per_atom": -1.155, "structure_is_from": "the Materials Project"}, {"formula": "SnCl2", "space_group": "Pnma", "share_of_atoms": 0.25, "formation_energy_eV_per_atom": -1.218, "structure_is_from": "the Materials Project"}, {"formula": "Ge", "share_of_atoms": 0.125}], "energy_above_that_mixture_meV_per_atom": 80}, "notes_on_the_results": {"notes": ["DFT reaches this structure both by itself and after a learned potential has taken the relaxation's first steps. No distortion of lower symmetry was looked for, except any that an order of spins or orbitals brings, so the crystal may be unstable against one.", "The crystal's relaxation moved far from the starting structure.", "Through its 6 Cl, Sn shares corners with 2 Sn (Sn–Cl–Sn 151°) and 4 Ge. Through its 3 Cl, Ge1 shares corners with 1 Sn and 2 Ge (Ge–Cl–Ge 100 to 107°). Through its 3 Cl, Ge2 shares corners with 2 Sn and 1 Ge (Ge–Cl–Ge 107°). Through its 3 Cl, Ge3 shares corners with 1 Sn and 1 Ge (Ge–Cl–Ge 100°).", "The strongest bonds, judged by their lengths, form chains, and the shortest contact between those is Sn–Cl at 3.08 Å.", "No moments survive from a start with parallel spins.", "The band gap is direct, at the zone-boundary point k = (0.5, −0.5, 0). Here k is in the reciprocal axes of the conventional cell."]}, "run_times": {"relaxation_and_ground_state": ["The learned potential PET-MAD, first guess at the structure, which DFT may not use (12 atoms): 13 s on 4 vCPUs (Intel Xeon).", "r²SCAN+rVV10 single point, 2 runs (12 atoms, 36 k-points, spin-polarised): 11 to 25 s each on 16 vCPUs (Intel Xeon).", "r²SCAN+rVV10 single point (12 atoms, 24 k-points): 14 s on 4 vCPUs (Intel Xeon).", "r²SCAN+rVV10 relaxation, 5 runs (12 atoms): from 9 s (36 k-points, 2 steps) to 65 s (36 k-points, 14 steps) on 16 vCPUs (Intel Xeon), summing to 2.1 min.", "r²SCAN+rVV10 single point with band energies, 3 runs (12 atoms, 36 k-points): from 12 s (bands at 15 k-points) to 21 s (bands at 105 k-points) on 16 vCPUs (Intel Xeon), summing to 46 s.", "r²SCAN+rVV10+SOC single point with band energies (12 atoms, 24 k-points, bands at 13 k-points): 19 s on 16 vCPUs (Intel Xeon).", "Together these used 63 vCPU-minutes."]}}